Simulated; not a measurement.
{"formula": "GdBiF6", "space_group": "Amm2", "property": "effective masses", "method": {"name": "r²SCAN without spin–orbit coupling or phonons, as the bare bands' conductivity masses, averaged over each edge's carriers at 300 K", "program": "The DFT code and BoltzTraP2 26.3.1"}, "notes": ["A carrier's mass is the harmonic mean over directions.", "The distance to the next band is the least at one k-point, among the states within 0.1 eV of the edge.", "A density-of-states mass is that of one band with both spins which would hold as many carriers.", "Spin–orbit coupling on its heavy atoms can change the masses markedly.", "The moments are held in their order, which a real crystal may have lost at 300 K. Another order, even of nearly the same energy, can halve or double a heavy mass.", "Values are capped at 50 mₑ. A heavier mass is only rough, and the interpolation's noise can make it far too light.", "Coordinates of k are in the reciprocal axes of the conventional cell.", "The remaining notes are on the crystal's structure and ground state.", "Without spin–orbit coupling, the gap in r²SCAN of a compound of Pb, Bi or Po can be far wider than the real one, as it is in PbTe and Bi₂Te₃.", "With spin–orbit coupling a gap in r²SCAN is usually too narrow, so it needn't be nearer the real one than the gap without.", "r²SCAN can choose the wrong magnetic order, or give one to a crystal that really has none."], "caution": "Some of these results are doubtful; see the notes after them.", "structure": {"cell": {"a": 7.125, "b": 3.736, "c": 7.821}, "sites": [["Gd", "2a", 0, 0, 0], ["Bi", "2b", 0.5, 0, 0.5054], ["F", "2a", 0, 0, 0.2988], ["F", "2b", 0.5, 0, 0.215], ["F", "4c", 0.1765, 0, 0.5939], ["F", "4c", 0.3157, 0, 0.9122]], "relaxed_in": "r²SCAN", "starting_structure": "a calculated one, made by putting other elements into a structure from the Materials Project or the Crystallography Open Database and relaxing it with the learned potential PET-OMat"}, "values": {"electron_mass_mₑ": "over 50", "electron_masses_by_direction_mₑ": {"along b": "over 50", "along c": "over 50", "along a": "over 50"}, "electron_density_of_states_mass_mₑ": 26, "effective_density_of_conduction_states_at_300_K_per_cm3": 3.4e+21, "conduction_bottom_at": "zone-boundary point k = (0, 0, 1)", "distance_to_the_next_conduction_band_of_its_spin_eV": 0.0, "distance_to_the_conduction_bottom_of_the_other_spin_eV": 0.09, "hole_mass_mₑ": 2.4, "hole_masses_by_direction_mₑ": {"along a": 1.2, "along c": 3.5, "along b": 6.2}, "hole_density_of_states_mass_mₑ": 4.2, "effective_density_of_valence_states_at_300_K_per_cm3": 2.2e+20, "valence_top_at": "near k = (0.49, 0.56, 0)", "distance_to_the_next_valence_band_of_its_spin_eV": 0.83, "distance_to_the_valence_top_of_the_other_spin_eV": 0.03}, "ground_state": {"method": "r²SCAN", "program": "dft", "energy_above_hull_meV_per_atom": 22, "magnetic_order": "ferromagnetic", "kind_of_order_is_decided_in_this_method": false}, "notes_on_the_results": {"notes": ["Electrons, whose edge lies at the zone-boundary point k = (0, 0, 1): 57 mₑ along b, 83 along c and 490 along a, with a harmonic mean of 95. Their density-of-states mass, that of one band with both spins which would hold as many carriers as all their valleys do, is 26.1 mₑ. At the edge's own wavevector, the next band of its spin lies 0.07 eV higher. Among the states within 0.1 eV of the edge, that vertical distance falls to zero. The other spin's edge lies about 0.09 eV higher.", "The conduction bottom is probably gadolinium's empty 4f level, as it chiefly was in 161 of the 162 similar crystals with such heavy electrons whose edges we analysed. The electrons' masses then depend strongly on where that level falls, and in one repeat a second code's was nearly three times as heavy.", "The remaining notes are on the crystal's structure and ground state.", "The magnetic order is undecided, since the lowest states are too close to rank with confidence."], "on_the_method": {"known_error": "We have no test on magnets or on bands as narrow as its electrons', whose masses depend strongly on the functional, and whose real carriers often hop as small polarons."}}, "run_times": {"this_property": ["r²SCAN single point with band energies, 5 runs (8 atoms, 384 k-points, spin-polarised): from 6 s (bands at 102 k-points) to 38 s (bands at 320 k-points) on 16 vCPUs, summing to 76 s.", "r²SCAN single point with band energies (8 atoms, 384 k-points, bands at 2 k-points, spin-polarised): 30 s on 4 vCPUs (AMD EPYC).", "BoltzTraP2, band interpolation and Boltzmann transport (8 atoms, 11 bands, 596 irreducible k-points): 13 s on 4 vCPUs (Intel Xeon).", "Together these used 23 vCPU-minutes."]}}